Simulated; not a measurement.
{"formula": "Ba3AsOCl", "space_group": "P2_1/m", "property": "band gap", "method": {"name": "HSE06, without phonons or spin–orbit coupling, but for the values that name the coupling", "program": "dft", "known_error": "In our tests on 150 semiconductors to which it gave 1 to 4 eV, HSE06 missed the measured gap by 0.3 eV on average, and was up to about 1 eV too narrow in ionic ones."}, "notes": ["Coordinates of k are in the reciprocal axes of the conventional cell."], "structure": {"cell": {"a": 7.989, "b": 4.587, "c": 10.469, "beta": 98.47}, "sites": [["Ba", "2e", -0.017, 0.25, 0.3279], ["Ba", "2e", 0.3098, 0.25, 0.9432], ["Ba", "2e", 0.4786, 0.25, 0.3251], ["As", "2e", 0.2518, 0.25, 0.585], ["O", "2e", 0.5713, 0.25, 0.1105], ["Cl", "2e", 0.8498, 0.25, 0.8471]], "relaxed_in": "r²SCAN+rVV10", "starting_structure": "a calculated one from the Alexandria database"}, "values": {"band_gap_eV": 2.13, "gap_type": "direct", "valence_top_at": "Γ", "conduction_bottom_at": "Γ", "least_direct_gap_eV": 2.13, "band_gap_with_spin_orbit_eV": 2.13}, "ground_state": {"method": "r²SCAN+rVV10", "program": "dft", "energy_above_hull_meV_per_atom": 62, "band_gap_eV": 1.7, "magnetic_order": "none"}, "notes_on_the_results": {"notes": ["The valence bands are as high at the zone-boundary point k = (0, 0, 0.5), to within 0.01 eV.", "Spin–orbit coupling doesn't change the gap in r²SCAN on this structure, and so is taken not to change HSE06's."]}, "run_times": {"this_property": ["HSE06 single point with band energies (12 atoms, 30 k-points, bands at 6 k-points): 31 s on 16 vCPUs (Intel Xeon).", "r²SCAN single point, 2 runs (12 atoms): 9 s (24 k-points) and 20 s (96 k-points) on 4 vCPUs (Intel Xeon).", "r²SCAN single point with band energies (12 atoms, 24 k-points, bands at 69 k-points): 19 s on 16 vCPUs (Intel Xeon).", "r²SCAN single point with band energies (12 atoms, 24 k-points, bands at 20 k-points): 15 s on 4 vCPUs (Intel Xeon).", "r²SCAN+SOC single point with band energies (12 atoms, 24 k-points, with a search for the band edges over many further k-points): 36 s on 16 vCPUs (Intel Xeon).", "Together these used 26 vCPU-minutes.", "Of these, the runs added for a study of the band edges with spin–orbit coupling (methods run: r²SCAN, r²SCAN+SOC) used 18 vCPU-minutes.", "A calculation may also rest on runs that weren't added for it."]}}